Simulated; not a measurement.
{"formula": "Ga4AsP3", "space_group": "P-43m", "property": "point defect", "of": {"defect": "interstitial As"}, "method": {"name": "r²SCAN supercell at one k-point, searched from several starting structures in PBEsol, corrected for its size, and set against HSE06's band edges", "program": "VASP 6.6.1, with our DFT code for the band edges and the permittivity, and pydefect 0.10.1 for the correction", "known_error": "This sort of defect wasn't checked systematically, but donors' levels deeper than 0.1 eV were 0.4 eV from measured ones on average, and anion vacancies' 0.6 eV; formation energies were 0.5 eV off for Schottky and Frenkel pairs, nearly all in halides, and a like calculation of neutral oxygen vacancies was 0.8 eV off."}, "notes": ["Each charge's spin was chosen in PBEsol, at a k-point that splits degenerate levels, so a higher one may be the true one.", "The remaining notes are on the crystal's structure and ground state.", "The gap in r²SCAN is typically 20 to 30% too narrow, by our tests."], "caution": "Some of these results are doubtful; see the notes after them.", "structure": {"cell": {"a": 5.505}, "sites": [["Ga", "4e", 0.2542, 0.2542, 0.2542], ["As", "1a", 0, 0, 0], ["P", "3c", 0, 0.5, 0.5]], "relaxed_in": "r²SCAN", "starting_structure": "an ordered model of a disordered alloy, made by putting other elements into a structure from the Materials Project or the Crystallography Open Database and relaxing it with the learned potential PET-OMat"}, "values": {"host_band_gap_eV": 1.94, "stable_charges": null, "transition_levels": [{"charges": "+1/0", "above_valence_band_eV": null, "below_conduction_band_eV": null}, {"charges": "0/-1", "above_valence_band_eV": null, "below_conduction_band_eV": null}], "formation_energy_with_fermi_level_at_valence_band_top_eV": {"+3": 3.51, "+2": 3.25, "+1": 2.86, "0": null, "-1": 4.98}, "formation_energy_with_fermi_level_in_mid_gap_eV": null, "growth_for_these_energies": {"favours_the_defect": "most", "chemical_potentials_from_elements_at_0_K_eV": {"As": 0.0}, "in_equilibrium_with": ["the phases into which the crystal would decompose, in its place", "elemental As"]}, "opposite_growth": {"chemical_potentials_from_elements_at_0_K_eV": {"As": -0.91}, "in_equilibrium_with": ["the phases into which the crystal would decompose, in its place", "elemental Ga", "solid GaP from the Materials Project"], "adds_to_formation_energy_eV": 0.91}, "unpaired_electrons": {"+1": 0, "0": 1, "-1": 0}}, "ground_state": {"method": "r²SCAN", "program": "our DFT code", "energy_above_hull_meV_per_atom": 6, "magnetic_order": "none"}, "notes_on_the_results": {"notes": ["Charges from +3 to −3 were calculated, in a supercell of 48 atoms whose images lie 9.5 Å apart. There, at one mean-value k-point, away from Γ, VASP relaxed 63 defect structures with PBEsol, and then, with r²SCAN, the best at each charge that the defect held. A relaxation stops, often at its first step in the second functional, once it is predicted to gain under 4 meV more in the first or 8 meV in the second, and that gain is counted. One that runs out of steps may have up to 50 meV left. The size correction (after Kumagai and Oba) uses a static permittivity of 11.8.", "Aligned by the mean electrostatic potential, HSE06's valence-band top lies 0.23 eV below r²SCAN's, and its conduction-band bottom 0.14 eV above r²SCAN's, whose gap is 1.58 eV with the supercell's settings. Unless it is said below, a deep level stays put while those edges move, so its depth changes by that edge's shift.", "The charges' crossing (+1/−1) lies 1.06 eV above the valence-band top.", "At a charge of −1, it has 1 P at 2.23 Å and 2 Ga at 2.32 to 2.36 Å, and one P atom has moved 1.2 Å away from it. At a charge of +1, it has 4 Ga at 2.43 to 2.46 Å, and one P atom has moved 3.2 Å away from it. At a charge of 0 the defect has the localised electron. 36% of its orbital is on one P, with 16% on another P nearby. The first P's bond to Ga, of 2.22 Å, lengthens by 0.03 Å. Another bond of 2.34 Å, between one As and one P, lengthens by 0.54 Å.", "At a charge of +3 it or the atoms near it can rearrange, but the best such structure that was found misses being stable by 0.65 eV where it comes nearest: it has 3 P at 2.44 Å, 1 As at 2.49 Å and 6 Ga at 2.89 to 2.92 Å.", "These energies put the crystal 6 meV per atom above its competing phases of other formulas, which is within the functional's error, so it is taken as level with them, which narrows the chemical potentials' range or fixes them.", "The following capture's numbers are only for information, and aren't settled, since the energy of one of its two charges isn't. At a charge of 0 the defect can capture a hole from the valence-band top, which frees 1.02 eV. The atoms then move, and give 0.85 eV to phonons, so the emission peaks at 0.17 eV. Of that relaxation, 0.03 eV is the correction for the cell's size, mostly for the ions' polarisation beyond it. The motion and its forces are only those within the cell. By the forces that set off that motion, the phonons' mean energy is 13 meV, and so the Huang–Rhys factor is 65. That makes the band 0.25 eV wide at half its height in the cold, and 0.50 eV at 300 K. The two states' parabolas cross 0.01 eV up, which is the classical barrier to capture without light. Any error in HSE06's gap passes into these energies. Stiff modes rule the phonons' mean energy, so the Huang–Rhys factor is a lower bound. By these energies so much of what the capture frees goes to phonons that it would hardly give light, so its peak and width are only for information. In our tests in GaN, this method's emission peaks were 0.15 to 0.9 eV too low.", "At charges of +3, +1, −1 and −3, 17 of the structures began with this As exchanged with a nearby P. Low-lying results were relaxed at neighbouring charges too. The promising ones were relaxed with r²SCAN too, and were to count only where they lay over 0.05 eV below the best other structure. In VASP's runs with r²SCAN, those led to a lower structure than the rest of the search did, by 0.12 eV at +2, 0.28 eV at +1, 0.28 eV at −1, 0.49 eV at −2 and 0.59 eV at −3. At +2, +1, −2 and −3 this As has taken the place of one P, and lies 0.04 to 0.18 Å from that site. So the defect is there really As on P's site, with an interstitial P 2.90 to 3.22 Å away. At +1 that P has 1 P at 2.16 Å, 1 Ga at 2.22 Å and 1 As at 2.34 Å. At +2 that P is bonded to one of the host's P, at 2.16 Å. At −1 this As shares a site with one P, 2.23 Å away. No barrier between the forms was calculated, so a higher one may persist, with other levels. With a shallow or a trapped carrier, the defect keeps the form that it has at the charge which binds that carrier. Not every stable charge has that form, and a level between two forms holds only in equilibrium, since the atoms have to change places. At +3 a structure with this As on P's site and one with it as an ordinary interstitial are about equally low, so which of them the defect takes is uncertain. The distortions that might trap a carrier at +1 were sought only on the As and the atoms nearest it, which needn't include the displaced P. Once this As has the site of one P, and that atom lies about 4.3 Å away or more, the two are taken as separate defects, and aren't counted here. Those may together cost less.", "Where this defect's charge is +2, −2 or −3, an atom has left its site, or a carrier lies some way off, so the defect has no clear centre. The size correction's point charge is then put at whichever of several places, among the defect's parts, makes the correction largest. One point charge describes so extended a defect only roughly, so those energies and their levels are less sure.", "At a charge of 0 the electron is loosely trapped. In our tests such ones came out up to 1.1 eV deeper than in HSE06, so that charge's energy and levels aren't settled. That charge may be the lowest in mid-gap, so the energy there isn't settled.", "These numbers aren't settled, and are only for information. The charges that came out stable are +1, 0 and −1. With the Fermi level at the valence-band top, the formation energy came out at 3.88 eV at a charge of 0. A localised carrier's energy is from an orbital of the distorted cell without it, and moves with its band edge from r²SCAN to HSE06. Counted from the valence-band top, the runs put the level (+1/0) at 1.02 eV and the level (0/−1) at 1.10 eV. In mid-gap the formation energy came out at 3.83 eV.", "With the Fermi level at the valence-band top, the formation energy is 8.73 eV at a charge of −2 and 11.12 eV at −3. By these runs those charges are never stable, and in a larger cell the defect may not keep them.", "The size correction reaches 1.8 eV, so the energy at a charge of +3 is less sure. Only its likeliest places were calculated, so a lower one may have been missed. Only the nearest neighbours are listed, so longer bonds may be left out.", "Any figure here that rests on the energy at a charge of −2 or −3 may be only rough. The size correction takes the defect for one point charge, which fits at least one of its states there poorly."]}, "run_times": {"this_property": ["Our DFT code, r²SCAN single point (8 atoms, 54 k-points): 8 s on 4 vCPUs (AMD EPYC).", "Our DFT code, HSE06 single point with band energies (8 atoms, 54 k-points, bands at 1 k-point): 14 s on 16 vCPUs (AMD EPYC).", "Our DFT code, r²SCAN single point with band energies (8 atoms, 108 k-points, bands at 4 k-points): 9 s on 4 vCPUs (AMD EPYC).", "Our DFT code, r²SCAN DFPT Γ-point phonons, permittivity and Born charges with their ground state (8 atoms, 5×5×5 k-mesh, 7×7×7 k-mesh for the density and further k-points of its own for the field's response): 32 s on 16 vCPUs (AMD EPYC).", "pydefect, finite-size charge corrections, 75 runs: 1 to 4 s each on 4 vCPUs, summing to 3.0 min.", "Its runs, timed or not, include those on the perfect crystal, and any on an element, but not those behind its hull of competing phases."]}}